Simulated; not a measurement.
{"formula": "WMoTe2Se2", "space_group": "P-6m2", "property": "band gap", "method": {"name": "HSE06, without phonons or spin–orbit coupling, but for the values that name the coupling", "program": "dft", "known_error": "In our tests on 27 semiconductors to which it gave under 1 eV, HSE06 missed the measured gap by 0.2 eV on average."}, "notes": ["The change that spin–orbit coupling makes to the gap is from HSE06 made self-consistent with it.", "The gap with the coupling is the one to compare with measurement.", "In our tests on 16 gaps under 4 eV, HSE06 with the coupling was 0.2 eV narrower than measured on average, and it can be 1 eV narrower in an ionic crystal.", "The remaining notes are on the crystal's structure and ground state.", "The ground state's two gaps alone don't show whether spin–orbit coupling has inverted the bands."], "caution": "Some of these results are doubtful; see the notes after them.", "values": {"band_gap_eV": 0.62, "gap_type": "direct", "valence_top_at": "K", "conduction_bottom_at": "K", "least_direct_gap_eV": 0.62, "band_gap_with_spin_orbit_eV": 0.3, "least_direct_gap_with_spin_orbit_eV": 0.3}, "structure": {"cell": {"a": 3.419, "c": 13.643}, "sites": [["W", "1a", 0, 0, 0], ["Mo", "1d", "1/3", "2/3", 0.5], ["Te", "2h", "1/3", "2/3", 0.1354], ["Se", "2g", 0, 0, 0.3811]], "relaxed_in": "r²SCAN+rVV10", "starting_structure": "a calculated one from the Alexandria database"}, "ground_state": {"method": "r²SCAN+rVV10", "program": "dft", "energy_above_hull_meV_per_atom": 71, "band_gap_eV": 0.39, "band_gap_with_spin_orbit_eV": 0.15, "magnetic_order": "none"}, "notes_on_the_results": {"notes": ["In so narrow a gap the coupling may have inverted the bands, which this calculation doesn't check.", "The remaining notes are on the crystal's structure and ground state.", "Another structure of this formula, one from the Materials Project in space group P-3m1, lies 37 meV per atom below the crystal."]}, "run_times": {"this_property": ["HSE06 single point with band energies (6 atoms, 128 k-points, bands at 3 k-points): 42 s on 16 vCPUs (Intel Xeon).", "HSE06 single point (6 atoms, 128 k-points): 25 s on 16 vCPUs (Intel Xeon).", "HSE06+SOC single point with band energies, 2 runs (6 atoms, 128 k-points): 2.9 min (bands at 1 k-point) and 7.2 min (bands at 3 k-points) on 16 vCPUs (Intel Xeon).", "Together these used 3.0 vCPU-hours."]}}